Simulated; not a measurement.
{"formula": "CoCl2", "space_group": "R-3m", "property": "relaxed structure and ground state", "method": {"name": "revPBE", "program": "dft", "in_general": "The crystal is relaxed with density functional theory in a plane-wave PAW code, using revPBE, a GGA functional, with spin. DFT starts from a learned potential's guess (PET-MAD or PET-OMat) where that lies near the starting structure, and from the starting structure too where the guess goes far. A few collinear magnetic orders are tried wherever a moment survives, and the relaxation keeps the starting symmetry unless such an order lowers it. All this is at 0 K, for perfectly ordered crystals, without zero-point energy, spin–orbit coupling, a Hubbard U or long-range dispersion forces."}, "caution": "Some of these results are doubtful; see the notes after them.", "values": {"volume_Å3_per_atom": 29.63, "density_g_per_cm3": 2.43, "formation_energy_eV_per_atom": -0.563, "band_gap_eV": 0.56, "least_direct_gap_eV": 0.59, "magnetic_order": "ferromagnetic", "net_spin_moment_μB_per_formula_unit": 3.0, "largest_atomic_spin_moment_μB": 2.54}, "structure": {"cell": {"a": 3.612, "c": 23.604}, "sites": [["Co", "3a", 0, 0, 0], ["Cl", "6c", 0, 0, 0.2772]], "relaxed_in": "revPBE", "starting_structure": "a measured one from the Crystallography Open Database", "before_relaxation": {"space_group": "R-3m", "cell": {"a": 3.543, "c": 17.431}, "sites": [["Co", "3a", 0, 0, 0], ["Cl", "6c", 0, 0, 0.25]]}}, "measured": ["Measured at an unlisted temperature: a = 3.543 Å and c = 17.431 Å (Zeitschrift für Kristallographie 88, 136, 1934; COD 1011293). Cells that old were often given in kX units, and so may be 0.2% too short. The relaxed volume is 40.7% larger. In the measured cell, the relaxed fractional coordinates put the farthest atom 0.47 Å from its measured place."], "notes_on_the_results": {"notes": ["Relaxed CoCl₂: space group R-3m, 3 atoms in the primitive cell, 29.63 Å³ per atom, 2.43 g/cm³", "Neighbours: Co has 6 Cl at 2.47 Å [CoCl₆ octahedron, angles 86 to 94°]. Cl has 3 Co at 2.47 Å. The shortest Co–Co distance is 3.61 Å.", "The strongest bonds, judged by their lengths, form layers, and the shortest contact between those is Cl–Cl at 5.62 Å.", "DFT ends in this structure both from the starting structure and from a learned potential's guess.", "Formation energy: −0.563 eV per atom, from ferromagnetic hcp Co (space group P6_3/mmc) and Cl₂ molecules.", "Magnetism: undecided, since the lowest states are too close to rank with confidence. One has opposed spins and no net moment, and the results here are for another, which is ferromagnetic, with a net moment of 3.00 μB per formula unit (μ₀M = 0.393 T). The moments within atomic spheres, whose radii are about 0.4 of each atom's shortest bond and so grow with it, are Co 2.54, Cl 0.17 μB.", "This is the lowest state found from 12 collinear starts. On the structure relaxed from parallel spins, rougher runs with fewer k-points give the states these energies in meV per Co, by the share of Co–Co pairs that are opposed: none at 3.61 Å, none at 6.26 Å and half at 8.14 Å, 0.0; none at 3.61 Å, none at 6.26 Å and all at 8.14 Å, 0.0; parallel, 0; 1/3 at 3.61 Å, 2/3 at 6.26 Å and 1/6 at 8.14 Å, +2.2. With the full k-points, and relaxed only where that promised a gain, the best other state lies within 0.1 meV per Co of it. In the rougher runs, an opposed order at +2.2 meV per Co has a gap in revPBE that is 0.08 eV wider than parallel spins'. The list leaves out further states, from +8.0 up.", "Band gap (revPBE): 0.56 eV, indirect, from the zone-boundary point k = (0, 0.5, 1) to a point near k = (0.33, 0.33, 0). Both edges belong to the minority spin. The least direct gap within one spin is 0.59 eV, at a point near k = (0.31, 0.33, 1.11). Here k is in the reciprocal axes of the conventional cell."], "on_the_method": {"caveats": ["Its layers, chains or molecules are all but unbound in this functional, so its volume probably depends on where the relaxation stopped."]}}, "run_times": {"this_calculation": ["revPBE single point, 19 runs: from 1 s (3 atoms, 196 k-points, light settings) to 14 s (12 atoms, 64 k-points, spin-polarised, light settings) on 4 vCPUs (Intel Xeon), summing to 2.1 min.", "revPBE relaxation, 7 runs (3 atoms, spin-polarised): from 4 s (196 k-points, 2 steps) to 49 s (256 k-points, 21 steps) on 4 vCPUs (Intel Xeon), summing to 2.0 min.", "revPBE relaxation (12 atoms, 100 k-points, spin-polarised, 2 steps): 20 s on 16 vCPUs (Intel Xeon).", "revPBE single point with band energies, 2 runs (3 atoms, 400 k-points, spin-polarised): 8 s (bands at 157 k-points) and 10 s (bands at 22 k-points) on 4 vCPUs (Intel Xeon).", "Together these used 23 vCPU-minutes."]}}